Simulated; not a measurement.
{"formula": "Sc2NSe", "space_group": "R-3m", "property": "optical response and colour of a metal", "method": {"name": "r²SCAN", "program": "dft", "known_error": "In our tests on 21 metals, its reflectance near 633 nm missed the measured one by 4 percentage points in the median, but by 19 to 28 in copper, TiN and AuAl₂, and in an earlier test by 38 in VN."}, "notes": ["The spectrum is that of independent particles, without local fields or spin–orbit coupling. The free electrons' damping isn't calculated, but taken as 0.1 eV. The transitions between bands are smeared by 0.1 eV, and their lifetimes, which would smooth peaks and dips, are left out.", "A reflectance is a flat surface's at normal incidence, and the colour is that of its mirror reflection in daylight. They and ε are means over polarisations. The film is free-standing and has that mean ε, and the sunlight is AM1.5G. The sphere is far smaller than the wavelength, and a value for a range is a mean over photon energy. The dip is the lowest clear local minimum from 390 to 750 nm, and its place is only rough.", "The lowest plasmon is taken as the first energy at which ε₁ rises through zero with an ε₂ under 2, or under 5 if that zero is sharp. The strongest peak of energy loss can lie far higher. Over 8 eV ε₁ often grazes zero, so the plasmon can be many eV wide, and another zero could have counted. Its energy hasn't been tested against measurement."], "values": {"unscreened_plasma_energy_of_free_electrons_eV": 3.77, "least_unscreened_plasma_energy_over_polarisations_eV": 2.23, "polarisation_of_plasmon_and_onset": "across c", "lowest_plasmon_eV": 16.32, "interband_onset_eV": 0.77, "reflectance_percent": {"450 nm": 26, "550 nm": 37, "633 nm": 31, "650 nm": 28}, "permittivity_at_633_nm": {"ε1": 11, "ε2": 4.7}, "dip_in_reflectance": {"wavelength_nm": 710, "reflectance_percent": 21}, "interband_ε2": {"0.5 eV": 0.0, "0.75 eV": 0.41, "1 eV": 8.2, "1.25 eV": 5.1, "1.5 eV": 3.1, "2 eV": 5.5, "3 eV": 4.6, "5 eV": 9.5}, "colour_CIELAB": {"L*": 66, "a*": -8, "b*": 11, "C*": 14}, "sunlight_absorbed_by_an_opaque_piece_percent": 62, "daylight_through_a_10_nm_film_percent": 40, "width_of_hyperbolic_range_eV": 0.17, "absorption_of_a_small_sphere_in_water_um2_per_um3": {"400 to 700 nm": 14, "700 to 1350 nm": 12}, "mean_interband_ε2_from_800_to_2500_nm": 3.7}, "structure": {"cell": {"a": 3.43, "c": 18.129}, "sites": [["Sc", "6c", 0, 0, 0.269], ["N", "3a", 0, 0, 0], ["Se", "3b", 0, 0, 0.5]], "relaxed_in": "r²SCAN", "starting_structure": "a guess, made by putting other elements into a known structure and scaling its cell"}, "ground_state": {"method": "r²SCAN", "program": "dft", "energy_above_hull_meV_per_atom": 103, "magnetic_order": "none"}, "notes_on_the_results": {"notes": ["The free electrons' plasma energy is 3.77 eV (4.3 across c and 2.2 along c). The plasmon is given for light polarised across c, where the crystal conducts best. That polarisation's ε₁ first rises through zero at 1.61 eV, but with an ε₂ of 3.5 that is too damped to count as a plasmon. With such a loss a zero counts only if its width is under a fifth of its energy, and this one's width is 0.45 eV. The lowest zero that is sharp, or has little loss, is the plasmon at 16.32 eV. By axis, the lowest plasmons are: none under 8 eV (a zero at 1.61 eV is too damped) across c and 0.62 eV along c.", "Up to 8 eV, the mean ε₂ of the transitions between bands has local peaks of 7.9 at 1.0 eV, 12 at 2.3 eV and 9.6 at 4.9 eV. For light polarised across c, the ε₂ of the transitions between bands first reaches 1 at 0.77 eV. A clear window, in which it stays under 1 just above the plasmon, is looked for only where the plasmon lies under 5 eV.", "At 633 nm, by axis, ε is 5.6 + 5.1i across c and 21 + 4.0i along c. Depending on the polarisation, it reflects 25% across c and 42% along c, a contrast of 17 points.", "Between 0.5 and 5 eV, a small sphere of it in water absorbs with its most prominent peak at 1.50 eV, where its cross-section for each volume is 20 μm² per μm³ and ε is −1.6 + 4.5i for the polarisation that absorbs most. By 5 eV that cross-section has risen further, to 33. The sphere's plasmon needs ε₁ near −3.5 and a small ε₂.", "From 0.67 eV to 0.84 eV the crystal is hyperbolic: ε₁ is negative for one polarisation and positive for another, and in both larger in size than ε₂. The loss matters least at 0.75 eV, where ε is −16 + 5.0i across c and 4.3 + 1.2i along c. Its lower end is set by the positive ε₁, and just beyond it ε is 1.5 + 1.7i along c. Its upper end is set by the negative ε₁, and just beyond it ε is −6.5 + 7.5i across c."]}, "run_times": {"this_property": ["r²SCAN single point with independent-particle optics (4 atoms, 1,323 k-points, 52 bands, k·p interpolation between the k-points): 24 s on 4 vCPUs (AMD EPYC)."]}}